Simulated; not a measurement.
{"material": "amorphous SiO₂/largely crystalline HfO₂ with an oxide layer of 75% Al and 25% La", "family": "dipole layers between amorphous silica and largely crystalline hafnia", "design": {"dopant": "Al", "codopant": "La", "share": 25}, "added_cations_1e14_per_cm2": {"Al": 5.44, "La": 1.81}, "method": "Learned potentials made this structure. NEP89 quenched the two films, and PET-MAD relaxed them, and then, with every mass set to 25 u, melted the middle of the stack at 5000 K, held it at 3200 K for 4.5 ps, cooled it to 1400 K in 9 ps and then to 100 K, and relaxed it. r²SCAN at 500 eV (PAW, Γ point, dipole correction) then relaxed it for up to 12 steps, towards 0.12 eV/Å. Atoms tagged 0 stayed where the potentials put them, and those tagged 2 moved as one body. The undoped stacks' and crystalline oxides' values were calculated beforehand in the DFT code, with the same PAW files. A threshold shift is the vacuum step of a blank, which is the same stack with a layer of HfO₂, less this stack's.", "check_against_measurements": "This method missed its check: for six elements, differences between mean shifts were 0.32 V off, where 0.25 was allowed and predicting no change gives 0.44. That supports a large change's direction, and not its size. The other quantities are unchecked. Measured with Al alone, in other stacks: +40 mV for each 10¹⁴/cm² (Suarez-Segovia et al., IEEE Electron Device Letters), and +0.12 V for 0.56 nm of its oxide (Zheng et al., IEEE Transactions on Electron Devices, 2022).", "limits": "There is no silicon channel, gate metal or fixed charge, and the layer was put at the interface by hand. The potentials have no explicit long-range electrostatics. PET-MAD's energies favour large dipoles more than r²SCAN's do, so it probably exaggerates differences between layers. The slab's free faces can set its gap. The melt's height is fixed by an assumed volume for each oxide, which the added thickness mostly repeats.", "note": "This is one small glass. Its step scatters from glass to glass by 0.6 to 1.2 V, depending on the layer, so only the mean of many is a prediction. A state's shares are as the DFT code divides it among the atoms, and another division would give other shares.", "zero_of_the_shifts": "The blank only adds HfO₂ to HfO₂, which should shift nothing, yet its vacuum step lies 0.26 ± 0.05 V from that of the stack with no layer, for an unknown cause. So the zero of these shifts is unsure by about that much, and those from the blank were mostly more negative than the measured ones. This layer's mean shift is negative from the blank and positive from the stack with no layer, so the calculation doesn't show which way it moves a threshold.", "threshold_shift_of_all_cells_V": {"mean": -0.22, "standard_error": 0.081, "cells": 126, "mean_from_the_stack_with_no_layer": 0.052}, "r2SCAN": {"vacuum_step_hafnia_less_silica_eV": -1.985, "slab_gap_eV": 3.918, "highest_filled_state_shares": {"O": 0.93, "Si": 0.0, "Hf": 0.02, "La": 0.03, "Al": 0.02}, "lowest_empty_state_shares": {"O": 0.39, "Si": 0.0, "Hf": 0.61, "La": 0.0, "Al": 0.0}, "threshold_shift_V": 1.237, "largest_force_left_eV_per_angstrom": 0.079, "dopants": {"Al": {"effective_coordination_number": 3.96, "oxygen_bond_angstrom": 1.75, "share_of_its_oxygens_on_Si": 0.29, "share_of_its_oxygens_on_Hf": 0.76}, "La": {"effective_coordination_number": 4.86, "oxygen_bond_angstrom": 2.37, "share_of_its_oxygens_on_Si": 0.23, "share_of_its_oxygens_on_Hf": 0.77}}, "Si_O_Si_bridges": 42, "oxygens_on_one_Si": 12, "O_O_bonds": 0}, "structure_from_the_learned_potentials": {"cell_angstrom": [10.5, 10.5, 28.0], "elements": "O Si Si O Si Si O O O O O O O O Si Si O Si O O Si O Si O O O O O O O O O Si Si Si Si O Si O O O O O O O O O Si Si Si O O Si O Si Si Si O O Si O Si O O O O O O O O Si O O O O Hf O Hf Hf O O Hf O O Hf O O O O O O O O O Hf O O O O Hf Hf O Hf Hf Hf O O Hf O Hf O O Hf Hf Hf O Hf O Hf Hf O Hf O O O O O O O O O O O O Hf O O Hf O O Hf Hf O O O O O La O O Al Al O O Al Al O O Al La O O O Al", "tags": "00111101010010011110101010000111100000111001111110000100010111100000100121211221211121122222111212121221122221222221121211111112212111122221121211111111111111111111", "positions_angstrom": [[3.792, 8.636, 7.507], [7.759, 6.128, 5.774], [9.799, 1.35, 9.417], [7.606, 9.578, 11.866], [0.018, 8.775, 8.809], [2.165, 9.128, 10.968], [2.529, 9.743, 5.578], [4.148, 4.986, 9.689], [0.84, 8.974, 7.381], [9.584, 7.411, 8.821], [9.82, 1.981, 7.909], [0.315, 0.647, 5.889], [1.111, 8.486, 9.936], [5.934, 2.507, 5.483], [5.158, 8.145, 8.248], [6.367, 0.082, 11.687], [7.392, 4.002, 11.631], [3.156, 1.11, 9.002], [2.276, 4.641, 11.378], [5.305, 6.587, 7.866], [2.286, 1.664, 14.307], [7.894, 6.068, 7.385], [1.459, 4.96, 12.758], [7.062, 10.428, 5.437], [3.022, 2.543, 9.808], [6.581, 5.103, 5.325], [7.075, 1.338, 7.635], [5.059, 8.904, 5.2], [7.426, 7.683, 5.364], [5.367, 8.443, 9.77], [5.054, 9.648, 12.045], [6.224, 0.631, 10.161], [7.776, 3.558, 10.131], [0.003, 4.905, 5.912], [1.467, 10.311, 6.662], [2.9, 5.617, 5.707], [6.392, 8.9, 7.505], [5.436, 4.038, 5.791], [0.898, 6.438, 12.846], [7.699, 5.899, 13.437], [6.381, 3.14, 9.4], [0.161, 3.307, 5.759], [8.515, 2.015, 5.586], [4.578, 3.537, 11.82], [0.204, 3.873, 12.585], [8.543, 2.127, 10.095], [0.414, 1.763, 10.567], [0.308, 2.226, 12.165], [6.089, 1.612, 8.883], [7.073, 1.446, 6.017], [10.377, 5.223, 7.511], [4.625, 1.343, 8.215], [3.629, 8.592, 5.871], [8.645, 4.813, 9.499], [6.535, 8.962, 5.866], [9.963, 1.967, 6.289], [4.356, 5.309, 8.13], [1.784, 1.86, 12.782], [9.2, 5.596, 5.191], [3.465, 3.854, 10.652], [2.886, 10.417, 10.131], [4.855, 8.249, 11.273], [9.769, 10.211, 9.191], [1.372, 5.433, 5.239], [4.016, 4.548, 5.12], [2.956, 5.472, 7.332], [5.168, 4.098, 7.406], [2.117, 0.875, 7.736], [2.72, 0.175, 14.537], [3.246, 7.139, 5.299], [9.157, 5.873, 8.364], [1.458, 9.252, 12.403], [4.365, 7.551, 22.881], [9.977, 3.901, 17.162], [0.867, 10.365, 22.836], [6.057, 5.386, 18.549], [2.838, 4.137, 17.029], [0.867, 3.745, 21.346], [4.367, 8.997, 21.359], [3.07, 1.767, 17.938], [6.119, 5.16, 20.864], [2.628, 5.449, 18.769], [7.906, 9.228, 19.242], [4.301, 9.561, 19.194], [4.366, 3.744, 21.348], [4.791, 5.986, 14.189], [2.69, 6.868, 17.281], [6.119, 10.41, 20.874], [0.866, 5.11, 22.821], [7.864, 10.364, 22.835], [7.869, 5.112, 22.821], [2.617, 5.159, 20.865], [7.823, 6.349, 18.501], [1.297, 2.24, 15.441], [1.142, 2.861, 17.343], [7.864, 2.307, 22.877], [1.309, 8.194, 15.192], [7.864, 7.551, 22.879], [5.75, 1.844, 18.082], [6.116, 6.407, 22.451], [6.313, 0.028, 18.789], [4.365, 2.305, 22.879], [0.867, 8.998, 21.361], [4.028, 4.395, 15.18], [9.634, 5.301, 18.523], [2.617, 2.63, 21.063], [9.617, 7.884, 21.069], [7.866, 8.998, 21.36], [9.615, 10.41, 20.879], [4.337, 8.119, 17.618], [6.116, 7.884, 21.068], [2.616, 10.411, 20.876], [9.616, 6.405, 22.451], [9.615, 1.163, 22.46], [2.616, 6.406, 22.451], [0.898, 9.194, 19.223], [0.856, 7.848, 17.323], [0.866, 2.307, 22.875], [9.618, 10.386, 18.771], [6.116, 1.159, 22.458], [0.641, 1.201, 18.438], [2.425, 0.122, 18.81], [2.551, 9.441, 17.194], [5.862, 3.747, 14.071], [5.748, 6.766, 16.769], [9.516, 8.288, 13.744], [4.324, 4.028, 19.27], [9.616, 2.632, 21.065], [4.37, 10.363, 22.833], [7.786, 2.644, 16.043], [4.368, 5.11, 22.821], [6.255, 1.29, 12.75], [1.097, 3.96, 19.178], [8.1, 1.134, 18.438], [7.83, 7.949, 13.008], [9.617, 5.159, 20.863], [6.115, 2.631, 21.064], [7.865, 3.746, 21.346], [2.617, 7.885, 21.069], [6.791, 8.242, 14.629], [6.092, 5.2, 12.613], [2.616, 1.161, 22.458], [9.858, 9.309, 17.137], [0.866, 7.551, 22.88], [2.401, 4.656, 14.068], [3.293, 7.939, 11.196], [5.36, 4.162, 16.935], [8.526, 3.314, 14.173], [0.819, 6.473, 18.921], [6.017, 9.342, 17.293], [0.716, 8.047, 13.491], [5.086, 2.454, 13.153], [9.548, 1.68, 12.968], [4.148, 8.408, 15.516], [5.389, 7.332, 15.085], [7.4, 2.594, 17.702], [3.791, 2.431, 14.402], [7.648, 3.876, 18.959], [2.665, 9.255, 15.392], [7.978, 7.977, 16.743], [4.475, 6.616, 19.038], [5.836, 7.111, 11.904], [9.868, 6.595, 16.887], [4.368, 2.953, 17.876]]}, "structure_after_r2SCAN": {"cell_angstrom": [10.5, 10.5, 28.0], "elements": "O Si Si O Si Si O O O O O O O O Si Si O Si O O Si O Si O O O O O O O O O Si Si Si Si O Si O O O O O O O O O Si Si Si O O Si O Si Si Si O O Si O Si O O O O O O O O Si O O O O Hf O Hf Hf O O Hf O O Hf O O O O O O O O O Hf O O O O Hf Hf O Hf Hf Hf O O Hf O Hf O O Hf Hf Hf O Hf O Hf Hf O Hf O O O O O O O O O O O O Hf O O Hf O O Hf Hf O O O O O La O O Al Al O O Al Al O O Al La O O O Al", "tags": "00111101010010011110101010000111100000111001111110000100010111100000100121211221211121122222111212121221122221222221121211111112212111122221121211111111111111111111", "positions_angstrom": [[3.792, 8.636, 7.507], [7.759, 6.128, 5.774], [9.836, 1.331, 9.4], [7.763, 9.636, 11.736], [0.058, 8.752, 8.811], [2.16, 9.18, 10.95], [2.529, 9.743, 5.578], [4.203, 5.017, 9.694], [0.84, 8.974, 7.381], [9.598, 7.404, 8.842], [9.82, 1.981, 7.909], [0.315, 0.647, 5.889], [1.213, 8.439, 9.875], [5.934, 2.507, 5.483], [5.158, 8.145, 8.248], [6.51, 0.136, 11.654], [7.426, 3.945, 11.588], [3.156, 1.134, 8.987], [2.301, 4.708, 11.294], [5.305, 6.587, 7.866], [2.442, 1.706, 14.14], [7.894, 6.068, 7.385], [1.468, 5.011, 12.664], [7.062, 10.428, 5.437], [3.025, 2.59, 9.746], [6.581, 5.103, 5.325], [7.075, 1.338, 7.635], [5.059, 8.904, 5.2], [7.426, 7.683, 5.364], [5.283, 8.54, 9.75], [5.208, 9.717, 12.071], [6.246, 0.667, 10.147], [7.818, 3.528, 10.088], [0.003, 4.905, 5.912], [1.467, 10.311, 6.662], [2.9, 5.617, 5.707], [6.392, 8.9, 7.505], [5.436, 4.038, 5.791], [0.862, 6.48, 12.746], [7.786, 5.943, 13.208], [6.421, 3.153, 9.354], [0.161, 3.307, 5.759], [8.515, 2.015, 5.586], [4.613, 3.529, 11.745], [0.247, 3.886, 12.47], [8.58, 2.097, 10.096], [0.495, 1.797, 10.468], [0.433, 2.243, 12.062], [6.088, 1.628, 8.865], [7.073, 1.446, 6.017], [10.377, 5.223, 7.511], [4.625, 1.343, 8.215], [3.629, 8.592, 5.871], [8.666, 4.808, 9.497], [6.535, 8.962, 5.866], [9.963, 1.967, 6.289], [4.356, 5.309, 8.13], [1.944, 1.975, 12.623], [9.2, 5.596, 5.191], [3.481, 3.873, 10.614], [2.891, 10.465, 10.139], [4.894, 8.35, 11.284], [9.828, 10.19, 9.217], [1.372, 5.433, 5.239], [4.016, 4.548, 5.12], [2.956, 5.472, 7.332], [5.168, 4.098, 7.406], [2.117, 0.875, 7.736], [2.913, 0.208, 14.235], [3.246, 7.139, 5.299], [9.157, 5.873, 8.364], [1.314, 9.333, 12.305], [4.593, 7.703, 22.64], [10.144, 3.995, 16.964], [1.096, 10.517, 22.595], [6.262, 5.535, 18.285], [2.966, 4.28, 16.82], [1.095, 3.897, 21.105], [4.596, 9.149, 21.118], [3.3, 1.904, 17.719], [6.347, 5.312, 20.624], [2.836, 5.582, 18.542], [8.134, 9.362, 19.007], [4.535, 9.7, 18.956], [4.594, 3.896, 21.108], [4.864, 6.06, 14.0], [2.908, 7.009, 17.084], [6.347, 10.562, 20.634], [1.094, 5.263, 22.58], [8.093, 10.516, 22.595], [8.097, 5.264, 22.58], [2.845, 5.311, 20.624], [8.024, 6.492, 18.218], [1.458, 2.214, 15.301], [1.317, 2.983, 17.151], [8.092, 2.459, 22.636], [1.496, 8.265, 15.026], [8.092, 7.704, 22.639], [5.989, 1.986, 17.911], [6.344, 6.559, 22.21], [6.549, 0.143, 18.545], [4.593, 2.457, 22.638], [1.095, 9.151, 21.121], [4.109, 4.478, 15.007], [9.822, 5.44, 18.285], [2.846, 2.782, 20.823], [9.845, 8.036, 20.829], [8.095, 9.15, 21.119], [9.844, 10.563, 20.639], [4.567, 8.261, 17.387], [6.344, 8.036, 20.827], [2.844, 10.563, 20.636], [9.844, 6.558, 22.21], [9.843, 1.315, 22.219], [2.844, 6.558, 22.21], [1.129, 9.32, 18.991], [1.067, 7.971, 17.139], [1.095, 2.459, 22.635], [9.841, 10.502, 18.533], [6.344, 1.312, 22.217], [0.868, 1.322, 18.244], [2.654, 0.258, 18.567], [2.772, 9.584, 16.952], [5.952, 3.84, 13.926], [5.952, 6.88, 16.528], [9.539, 8.268, 13.853], [4.538, 4.165, 19.037], [9.844, 2.784, 20.825], [4.599, 10.515, 22.592], [7.92, 2.701, 15.848], [4.596, 5.262, 22.581], [6.444, 1.362, 12.712], [1.308, 4.091, 18.96], [8.341, 1.261, 18.218], [7.975, 7.963, 12.819], [9.846, 5.311, 20.623], [6.343, 2.783, 20.824], [8.094, 3.898, 21.106], [2.845, 8.037, 20.828], [6.887, 8.318, 14.358], [6.144, 5.256, 12.45], [2.845, 1.314, 22.218], [10.08, 9.436, 16.9], [1.095, 7.703, 22.639], [2.43, 4.723, 13.953], [3.323, 8.075, 11.354], [5.506, 4.296, 16.7], [8.573, 3.269, 13.922], [1.026, 6.595, 18.714], [6.248, 9.472, 17.041], [0.728, 8.087, 13.43], [5.216, 2.497, 13.061], [9.732, 1.615, 12.879], [4.33, 8.503, 15.295], [5.528, 7.392, 14.86], [7.637, 2.717, 17.517], [3.917, 2.498, 14.301], [7.877, 4.022, 18.738], [2.849, 9.333, 15.162], [8.223, 8.115, 16.389], [4.707, 6.763, 18.81], [5.905, 7.177, 11.784], [10.097, 6.715, 16.67], [4.605, 3.064, 17.67]]}, "run_times": ["melt and quench of 2 cells with the learned potential PET-MAD, 64 runs (164 atoms): 3,128 to 5,920 s each on 4 vCPUs (AMD EPYC).", "r²SCAN relaxation, 128 runs (164 atoms): 128 to 1,549 s each on 16 vCPUs (AMD EPYC, Intel Xeon).", "HSE06 single point, 4 runs (164 atoms): 584 to 747 s each on 16 vCPUs (Intel Xeon)."]}